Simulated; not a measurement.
{"formula": "BiAmO3", "space_group": "C2/m", "property": "refractive index and optical absorption", "method": {"name": "r²SCAN by independent particles, moved to HSE06's gap, without excitons, local fields, phonons or spin–orbit coupling", "program": "dft", "known_error": "We have no test on magnets, and in our tests on 54 other crystals with direct gaps over 1.2 eV, it missed the refractive index measured below the gap by 3% on average."}, "notes": ["Spin–orbit coupling, which is left out, splits a partly filled f shell, and may change the gap and this spectrum markedly.", "The onsets share the error of HSE06's gap. We have no test on such magnets, and in our tests on four magnetic dioxides of actinides HSE06 missed the measured gap by 0.3 eV on average.", "The remaining notes are on the crystal's structure and ground state.", "Nearly all the compounds of Am from which the hull is built are copies of like elements' compounds, so a missing competing phase is likelier than usual.", "A partly filled 5f shell has several states in r²SCAN, and a calculation can end in one that is up to 0.1 eV per atom above the lowest, with another gap and another ranking of the magnetic orders. In our tests against measurement, r²SCAN bound trivalent americium too weakly, by about 0.8 eV for each Am atom, and tetravalent by 0.4. So it can make americium divalent where it really isn't.", "The ground state's moments on americium are the spins alone, without the orbital moments that spin–orbit coupling brings. In trivalent americium, the usual kind, the orbital moment cancels the spin, so americium may really have no moment.", "r²SCAN puts the filled 5f levels of americium too high and the empty ones too low, so the real gap may be much wider than r²SCAN's, as it was by 1.5 to 2 eV in our tests of three dioxides.", "The ground state's two gaps alone don't show whether spin–orbit coupling has inverted the bands.", "With spin–orbit coupling a gap in r²SCAN is usually too narrow, unless the bands are inverted, so it needn't be nearer the real one than the gap without.", "r²SCAN can choose the wrong magnetic order, or give one to a crystal that really has none."], "caution": "Some of these results are doubtful; see the notes after them.", "values": {"refractive_index_at_long_wavelengths": 2.27, "electronic_permittivity": 5.16, "refractive_index_at_589_nm": 2.49, "refractive_index_at_589_nm_by_polarisation": {"nearly perpendicular to the ab plane": 2.38, "at 5° from a": 2.54, "along b": 2.55}, "birefringence_at_long_wavelengths": 0.113, "birefringence_at_589_nm": 0.171, "abbe_number": null, "onset_of_direct_absorption_at_1_per_μm_eV": 2.03, "onset_above_band_gap_eV": 0.01, "onset_of_direct_absorption_at_10_per_μm_eV": 2.54, "direct_absorption_at_589_nm_per_μm": 1.8, "efficiency_of_an_ideal_solar_cell_0.5_μm_thick_by_direct_absorption_percent": 20.0}, "structure": {"cell": {"a": 12.985, "b": 3.917, "c": 6.919, "beta": 105.45}, "sites": [["Bi", "4i", 0.1108, 0, 0.3644], ["Am", "4i", 0.3729, 0, 0.0866], ["O", "4i", 0.0604, 0, 0.7115], ["O", "4i", 0.1971, 0, 0.1114], ["O", "4i", 0.4305, 0, 0.7843]], "relaxed_in": "r²SCAN", "starting_structure": "a guess, made by putting other elements into another crystal's structure, with its cell estimated from like compounds, by learned potentials and a fit to DFT's volumes"}, "ground_state": {"method": "r²SCAN", "program": "dft", "energy_above_hull_meV_per_atom": 50, "magnetic_order": "antiferromagnetic"}, "notes_on_the_results": {"notes": ["Every transition is moved up by 1.64 eV, which makes the least direct gap 2.03 eV, as in HSE06. That is also its band gap.", "The transition across r²SCAN's least direct gap is forbidden or nearly so: its Kane energy 2|p|²/m is under 0.01 eV. No transition at that point up to 3.0 eV higher has a mean Kane energy of 1 eV.", "Some polarisation reaches 1 per μm at 2.03 eV, and at 2.41 eV all of them do, a spread of 0.38 eV. The first polarisation lies along b and the last at 33° from a, 90° apart.", "Up to 9 eV, the mean ε₂, smoothed by 0.1 eV, has peaks of 2.5 at 2.6 eV, 1.7 at 3.6 eV and 6.5 at 8.6 eV.", "Light of 589 nm lies above the direct gap, so the index there is the real part of a complex one, which we haven't tested and which can change fast with the wavelength. The mean index rises by 0.4870 from 656 to 486 nm, for an Abbe number of 3.1, which doesn't count, since the crystal absorbs at or near those wavelengths.", "Sunlight (AM1.5G) offers 14.0 mA/cm² above the band gap of 2.03 eV, of which a film 500 nm thick on a mirror, with no reflection at its front, absorbs 12.6. With only the radiative loss of a perfect absorber with that gap, a film's efficiency would be 20.0%. That is as uncertain as the absorption near the edge.", "The shift exceeds the gap that it corrects, so the strength of the absorption near the edge is uncertain. Where that absorption is strong, the index is uncertain too, even at long wavelengths. In a magnet one shift for all transitions is crude, and those within an ion's own shell, which colour many such crystals, are missing. With Bi and Am, spin–orbit coupling could lower the edge by anything from almost nothing to about 1.2 eV, and no value from this spectrum is corrected for that. If p, d or f levels of Bi and Am form a band edge, spin–orbit coupling mixes them, which can brighten a weak or forbidden transition, though not one that parity forbids, and can shrink the spread between polarisations. r²SCAN misplaces the f levels of Am, so the transitions from or to them are unreliable.", "The remaining notes are on the crystal's structure and ground state.", "The crystal's relaxation moved far from the starting structure."]}, "run_times": {"this_property": ["HSE06 single point with band energies, 2 runs (20 atoms, 18 k-points, bands at 7 k-points, spin-polarised): 8.8 to 9.4 min each on 16 vCPUs (Intel Xeon).", "PBEsol+U single point, 2 runs (20 atoms, 8 k-points, spin-polarised): 22 to 28 s each on 4 vCPUs (Intel Xeon).", "PBEsol+U search for the lowest filling of the orbitals (20 atoms, 8 k-points, spin-polarised, light settings): 83 s on 4 vCPUs (Intel Xeon).", "r²SCAN single point with independent-particle optics, 2 runs (20 atoms, 120 k-points, spin-polarised): 45 s (1 k-point for the optics, 72 empty bands) and 19 min (117 empty bands, k·p interpolation between the k-points) on 16 vCPUs (Intel Xeon).", "Together these used 10 vCPU-hours."]}}